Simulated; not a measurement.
{"formula": "FeIr3", "space_group": "Imm2", "property": "orbital make-up of the electronic states", "method": {"name": "r²SCAN, with Löwdin's projections of the states", "program": "our DFT code", "known_error": "In our tests on 61 crystals, our DFT code and VASP agreed within 0.05 eV on a centre and 1 point on a share nine times in ten, but another choice of orbitals often changes a share by 10 to 60% of itself, and typically moves a centre by 0.1 eV, or by 0.3 for an early metal's d and 0.7 for a metal's p."}, "notes": ["Our DFT code projects the states on free atoms' orbitals, made orthogonal by Löwdin's method, and our own script averages over energy, so counts and shares are approximate.", "A shell's centre is the mean energy of the middle 80% of its filled states, over all its element's atoms, and its marks are the means around their 10% and 90% points. Its count includes its share of the bonds, so a formally empty shell has one too.", "Energies are from the Fermi level, and states are counted down to −12 eV. A shell may have gaps between its marks, so its centre is a mean and needn't be a level. Weight in a distant band can pull a mark far out, and the centre too.", "Densities of states are of both spins, and are converged to about 5%, except beside narrow peaks and in dips. Those at the Fermi level are averaged over about 0.1 eV, so beside a steep edge they take in its tail.", "The rest of the states lies in shells that aren't named, such as most elements' outer s, or in no orbital, as between the atoms. Most metals' empty p shells aren't projected on, so their neighbours' counts and shares take in part of that weight.", "These states are calculated without spin–orbit coupling, which would split Ir 5d.", "The remaining notes are on the crystal's structure and ground state.", "r²SCAN puts the magnetic metals Cr, Fe and Co too low in energy beside many of their compounds, so one that has been made can seem unstable, most of all where that element is among its competing phases.", "A non-collinear magnetic order, of which none was calculated, may be lower.", "r²SCAN can give a metal moments that are too large, or that the real one lacks, and can choose the wrong order."], "structure": {"cell": {"a": 2.718, "b": 8.65, "c": 4.703}, "sites": [["Fe", "2a", 0, 0, 0], ["Ir", "2b", 0, 0.5, 0.0025], ["Ir", "4d", 0, 0.2494, 0.6763]], "relaxed_in": "r²SCAN", "starting_structure": "a calculated one from the Alexandria database"}, "values": {"filled_shells": {"Fe 3d": {"electrons_per_atom": 6.5, "centre_eV": -3.63, "lower_mark_eV": -5.9, "upper_mark_eV": -1.1}, "Ir 5d": {"electrons_per_atom": 7.9, "centre_eV": -3.92, "lower_mark_eV": -6.8, "upper_mark_eV": -1.1}}, "states_at_the_fermi_level_per_eV_per_atom": 0.64, "mean_states_per_eV_per_atom_in_ranges_from_the_fermi_level": {"−1.5 to 0 eV": 0.79, "−0.3 to 0 eV": 0.65, "0 to 0.3 eV": 0.74, "0 to 1.5 eV": 1.12}, "shares_at_the_fermi_level_percent": {"Ir 5d": 69, "Fe 3d": 20, "the rest": 11}, "states_at_the_fermi_level_per_eV_per_atom_of_its_element": {"Fe 3d": 0.5, "Ir 5d": 0.59}}, "ground_state": {"method": "r²SCAN", "program": "our DFT code", "energy_above_hull_meV_per_atom": 1, "magnetic_order": "antiferromagnetic"}, "notes_on_the_results": {"notes": ["Within 1.5 eV of the Fermi level the density of states, per eV and atom and averaged over about 0.1 eV, is highest (1.54) at +1.40 eV. Within 1.5 eV of the Fermi level it is lowest (0.64) at the Fermi level."]}, "run_times": {"this_property": ["Our DFT code, r²SCAN single point with density of states (8 atoms, 416 k-points, 2,688-point k-mesh for the density of states, spin-polarised): 67 s on 16 vCPUs (AMD EPYC)."]}}